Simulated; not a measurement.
{"material": "LaH₂ on AlGaN₂(0001)", "family": "contacts to nitride semiconductors", "design": {"semiconductor": "AlGaN2", "face": "(0001)", "contact": "LaH2"}, "name": "LaH₂ on AlGaN₂(0001)", "semiconductor": "AlGaN2", "semiconductor_face": "(0001)", "contact": "LaH2", "contact_structure": "relaxed from COD 1538926", "contact_space_group": "Fm-3m", "spin": "none, so any magnetic order is left out", "terminating_element": null, "segregated_element": null, "method": "Periodic cells of alternating semiconductor and contact, each with two interfaces and its own orientation of the contact, which takes the strain. The learned potential PET-MAD chose each cell's endings and arrangement. Our DFT code then relaxed all but the semiconductor's middle in r²SCAN (PAW, 480 eV). A barrier joins r²SCAN's Fermi level to the bulk's HSE06 band edges through the electrostatic potential in that middle, with spin–orbit coupling in the valence edge. It is the named face's, and the interface energy is the mean of that face's and the opposite one's. The interface energy is against the bulk semiconductor and the strained contact, whose strain energy is the learned potential's, at the chemical potentials given, which are in the middle of any range that is left free, and against the pure element for any added atoms. That with no reservoir has each cell at the potentials that favour it least, of those that the two crystals allow with the difference between the two mixed elements held as given. A relaxation has settled once its forces are under 0.12 eV/Å and the next step promises under 0.03 eV, or once they are under 0.35 eV/Å and two steps have gained under 0.03 eV.", "check_against_measurements": {"summary": "This method failed its comparison with measurements on such contacts. Against published electron barriers of 13 contacts on GaN and AlN, it was 1.16 eV off (root mean square), though studies of n-type and p-type layers differ by more than that among themselves. Within one study, the difference between two contacts was 1.00 eV off, which is worse than the 0.42 eV of predicting none. AlGaN₂, BN, most compounds and interface energies are unchecked. That comparison came before the search was made to favour stoichiometric faces, and a rerun of most of its cases was still worse than predicting none. The calculated gaps of GaN and AlN are 3.15 and 5.61 eV, against a measured 3.43 (Liu et al., MRS Proceedings) and 6.02 (Physical Review B 82, 075208, 2010). So these values are this method's, and aren't known to be a real contact's.", "properties": {}}, "notes": ["across this face the ordered alloy is a stack of pure planes, and each face is tried with only three of its four endings, so which parent compound's layer the contact meets, and a surplus of up to a plane, needn't be a preference", "on this polar face the barrier is rough, as the potential's slope in the semiconductor's middle is followed in a straight line to the face", "every interface is clean and at 0 K; the search lets the outer 3 to 4 Å of each crystal mix, which for a reactive metal can take up most or all of the contact, as that may be only 11 Å thick", "the search is short and can miss the lowest arrangement, and the barriers have no image lowering or band bending", "the k-mesh is shifted to leave out the zone's centre, so states at a band's very edge aren't sampled; a negative barrier means that the Fermi level lies in the band, and its size is rough", "VASP supplied the band edges' small steps from the k-mesh to the true extrema, and the spin–orbit shift", "the two mixed elements' chemical potentials differ as the energies of formation of AlN and GaN do, or as nearly as the contact allows", "in choosing the cells, any more or less N than a stoichiometric face has was priced at whichever end of the semiconductor's range of chemical potentials favours it least", "AlGaN₂ is an ordered crystal, which stands for the alloy with equal parts", "the search could add or remove outer atoms, so the element that meets the contact needn't be the one that usually ends this face"], "caution": "Some of these results are doubtful; see the notes after them.", "electron_barrier_eV": 0.71, "hole_barrier_eV": 3.47, "hse06_band_gap_eV": 4.18, "interface_energy_J_per_m2": 0.75, "interface_energy_with_no_reservoir_J_per_m2": 1.08, "values_are": "means over the cells", "cells_without_a_result": 0, "barrier_standard_error_eV": 0.33, "barrier_standard_error_is": "from these cells' scatter", "chemical_potentials_against_the_elements_eV": {"Al": -2.6, "Ga": -0.65, "N": -0.65, "La": -1.11, "H": -0.56}, "cells": [{"contact_face": "(111)", "contact_strains_percent": [3.9, 3.9], "area_angstrom2": 60.0, "formula": "H35Al28Ga34La16N63", "electron_barrier_eV": 0.34, "hole_barrier_eV": 3.84, "interface_energy_J_per_m2": 0.78, "rough_electron_barrier_at_the_opposite_face_eV": 1.01, "k_mesh": [4, 4, 1], "largest_force_eV_per_angstrom": 0.069, "relaxation_settled": true, "thickest_mixed_layer_angstrom": 0.0, "contact_atoms": 51, "contact_atoms_over_3.6_angstrom_from_the_semiconductors": 28, "structure_from_the_learned_potential": {"lattice_angstrom": [[-1.573, 8.172, 0.0], [-6.291, -5.448, 0.0], [-0.047, -1.645, 35.462]], "species": ["H", "H", "H", "H", "H", "H", "H", "H", "H", "H", "H", "H", "La", "La", "La", "La", "N", "N", "N", "N", "N", "N", "N", "Ga", "Ga", "Ga", "Ga", "Ga", "Ga", "Ga", "N", "N", "N", "N", "N", "N", "N", "Al", "Al", "Al", "Al", "Al", "Al", "Al", "N", "N", "N", "N", "N", "N", "N", "Ga", "Ga", "Ga", "Ga", "Ga", "Ga", "Ga", "N", "N", "N", "N", "N", "N", "N", "Al", "Al", "Al", "Al", "Al", "Al", "Al", "N", "N", "N", "N", "N", "N", "N", "Ga", "Ga", "Ga", "Ga", "Ga", "Ga", "Ga", "N", "N", "N", "N", "N", "N", "N", "Al", "Al", "Al", "Al", "Al", "Al", "Al", "N", "N", "N", "N", "N", "N", "N", "Ga", "Ga", "Ga", "Ga", "Ga", "Ga", "Ga", "Al", "Al", "N", "N", "N", "N", "N", "N", "N", "Al", "Al", "Al", "Al", "Al", "N", "N", "Ga", "Ga", "N", "N", "Ga", "N", "Ga", "Ga", "Ga", "N", "N", "La", "H", "H", "H", "H", "La", "La", "La", "H", "H", "H", "H", "H", "H", "H", "H", "H", "La", "La", "La", "La", "H", "H", "H", "H", "H", "H", "H", "H", "H", "H", "La", "La", "La", "La"], "cartesian_positions_angstrom": [[-6.352, 1.829, -15.039], [-2.426, 0.544, -15.032], [-3.093, 4.577, -15.005], [-5.418, -2.282, -14.991], [-5.181, 3.689, -14.017], [-2.359, 7.292, -14.125], [-5.284, -0.038, -13.983], [-1.447, 2.785, -13.926], [-3.16, -1.793, -13.195], [-3.849, 1.947, -13.274], [-6.025, -4.315, -13.249], [-1.143, 5.142, -13.229], [-6.284, 1.842, -12.578], [-3.284, 4.184, -12.489], [-1.986, 0.538, -12.484], [-5.73, -1.94, -12.478], [-1.577, 2.724, -10.796], [-6.23, 0.023, -10.642], [-1.582, 8.107, -10.649], [-4.772, 2.762, -10.644], [-4.753, -2.69, -10.496], [-3.16, 5.401, -10.502], [-3.103, 0.015, -10.503], [-1.513, 4.546, -9.892], [-6.318, -3.688, -9.894], [-3.184, 1.868, -9.887], [-1.548, -0.972, -9.818], [-4.675, -0.852, -9.807], [-4.788, 4.55, -9.814], [-6.293, 1.812, -9.748], [-6.309, -3.646, -7.942], [-1.552, 4.531, -7.941], [-3.148, 1.838, -7.939], [-1.563, -0.917, -7.887], [-4.714, -0.895, -7.881], [-4.73, 4.535, -7.884], [-6.291, 1.816, -7.856], [-1.572, 2.724, -7.33], [-3.14, 5.435, -7.322], [-3.136, 0.011, -7.319], [-4.732, -2.724, -7.321], [-0.012, 0.005, -7.293], [-6.29, -0.012, -7.291], [-4.709, 2.731, -7.291], [-4.726, -2.724, -5.44], [-6.297, -0.001, -5.422], [-3.143, 0.006, -5.439], [-4.716, 2.722, -5.422], [-0.001, 0.005, -5.423], [-1.574, 2.725, -5.448], [-3.143, 5.444, -5.44], [-6.294, -3.627, -4.751], [-1.577, 4.537, -4.751], [-4.716, -0.907, -4.756], [-6.292, 1.817, -4.749], [-1.574, -0.91, -4.756], [-3.141, 1.817, -4.751], [-4.721, 4.543, -4.756], [-6.291, -3.632, -2.798], [-1.573, 4.54, -2.798], [-4.718, -0.908, -2.798], [-6.291, 1.816, -2.798], [-1.573, -0.908, -2.798], [-3.145, 1.816, -2.798], [-4.718, 4.54, -2.798], [-4.718, -2.724, -2.226], [-6.291, 0.0, -2.226], [-3.145, 0.0, -2.226], [-4.718, 2.724, -2.226], [0.0, 0.0, -2.226], [-1.573, 2.724, -2.226], [-3.145, 5.448, -2.226], [-4.718, -2.724, -0.334], [-6.291, 0.0, -0.334], [-3.145, 0.0, -0.334], [-4.718, 2.724, -0.334], [0.0, 0.0, -0.334], [-1.573, 2.724, -0.334], [-3.145, 5.448, -0.334], [-6.291, -3.632, 0.334], [-1.573, 4.54, 0.334], [-4.718, -0.908, 0.334], [-6.291, 1.816, 0.334], [-1.573, -0.908, 0.334], [-3.145, 1.816, 0.334], [-4.718, 4.54, 0.334], [-6.291, -3.632, 2.3], [-1.573, 4.54, 2.3], [-4.718, -0.908, 2.3], [-6.291, 1.816, 2.3], [-1.573, -0.908, 2.3], [-3.145, 1.816, 2.3], [-4.718, 4.54, 2.3], [-4.718, -2.724, 2.872], [-6.291, 0.0, 2.872], [-3.145, 0.0, 2.872], [-4.718, 2.724, 2.872], [0.0, 0.0, 2.872], [-1.573, 2.724, 2.872], [-3.145, 5.448, 2.872], [-4.697, -2.717, 4.765], [-6.271, 0.008, 4.776], [-3.158, -0.02, 4.771], [-4.743, 2.738, 4.778], [0.001, -0.022, 4.774], [-1.573, 2.725, 4.89], [-3.157, 5.464, 4.78], [-6.218, -3.668, 5.367], [-1.568, 4.615, 5.367], [-4.723, -0.922, 5.448], [-6.295, 1.81, 5.444], [-1.582, -0.892, 5.434], [-3.213, 1.779, 5.36], [-4.716, 4.548, 5.44], [-1.567, 2.714, 7.331], [-6.275, -0.02, 8.001], [-6.264, -3.629, 7.361], [-1.576, -0.893, 7.416], [-4.723, 4.546, 7.425], [-6.291, 1.802, 7.436], [-4.726, -0.916, 7.424], [-3.158, 1.803, 7.375], [-1.568, 4.552, 7.413], [-3.163, -0.002, 7.975], [-3.15, 5.461, 7.934], [-0.002, 0.036, 7.973], [-4.709, 2.725, 7.939], [-4.739, -2.719, 8.042], [-0.001, 0.069, 9.838], [-3.119, 5.443, 9.857], [-4.644, -0.984, 10.816], [-3.278, 1.739, 10.665], [-4.7, 2.712, 9.838], [-4.734, -2.739, 9.921], [-1.597, 4.51, 10.489], [-3.152, 0.016, 9.869], [-6.326, 1.819, 10.373], [-4.703, 4.547, 10.424], [-1.542, -0.87, 10.398], [-6.292, -0.059, 9.959], [-1.833, 2.852, 11.319], [-6.052, -3.762, 11.64], [-6.461, 2.15, 12.024], [-1.289, -0.67, 12.028], [-4.756, 4.549, 12.173], [-3.989, 1.336, 12.244], [-3.136, 3.095, 13.513], [-6.029, 0.286, 13.395], [-2.766, -1.391, 13.604], [-5.069, -1.862, 14.106], [-1.663, 1.057, 14.01], [-2.186, 5.36, 13.96], [-5.314, 2.352, 14.22], [-4.136, 0.121, 14.82], [-5.458, -3.882, 16.141], [-2.367, -1.145, 15.958], [-6.357, 0.237, 15.724], [-3.082, 2.862, 15.922], [-5.483, 2.432, 16.607], [-2.4, 5.202, 16.504], [-4.817, -1.498, 16.582], [-1.5, 1.094, 16.514], [-4.59, 4.728, 17.467], [-0.815, 3.373, 17.368], [-3.728, 0.713, 17.403], [-1.577, 7.456, 17.339], [-4.326, 4.75, 14.95], [-5.796, 0.352, 17.915], [-5.523, 2.584, 19.011], [-2.373, 5.192, 18.941], [-4.732, -1.712, 19.01], [-1.553, 1.102, 18.948], [-4.118, 0.653, 19.76], [-0.799, 3.314, 19.887], [-4.646, 4.768, 19.888], [-1.651, 7.465, 19.857]]}, "structure_relaxed_in_r2scan": {"lattice_angstrom": [[-1.573, 8.172, 0.0], [-6.291, -5.448, 0.0], [0.063, -1.563, 35.538]], "species": ["H", "H", "H", "H", "H", "H", "H", "H", "H", "H", "H", "H", "La", "La", "La", "La", "N", "N", "N", "N", "N", "N", "N", "Ga", "Ga", "Ga", "Ga", "Ga", "Ga", "Ga", "N", "N", "N", "N", "N", "N", "N", "Al", "Al", "Al", "Al", "Al", "Al", "Al", "N", "N", "N", "N", "N", "N", "N", "Ga", "Ga", "Ga", "Ga", "Ga", "Ga", "Ga", "N", "N", "N", "N", "N", "N", "N", "Al", "Al", "Al", "Al", "Al", "Al", "Al", "N", "N", "N", "N", "N", "N", "N", "Ga", "Ga", "Ga", "Ga", "Ga", "Ga", "Ga", "N", "N", "N", "N", "N", "N", "N", "Al", "Al", "Al", "Al", "Al", "Al", "Al", "N", "N", "N", "N", "N", "N", "N", "Ga", "Ga", "Ga", "Ga", "Ga", "Ga", "Ga", "Al", "Al", "N", "N", "N", "N", "N", "N", "N", "Al", "Al", "Al", "Al", "Al", "N", "N", "Ga", "Ga", "N", "N", "Ga", "N", "Ga", "Ga", "Ga", "N", "N", "La", "H", "H", "H", "H", "La", "La", "La", "H", "H", "H", "H", "H", "H", "H", "H", "H", "La", "La", "La", "La", "H", "H", "H", "H", "H", "H", "H", "H", "H", "H", "La", "La", "La", "La"], "cartesian_positions_angstrom": [[-6.296, 1.832, -14.986], [-2.406, 0.453, -14.999], [-3.13, 4.57, -14.988], [-5.503, -2.3, -14.994], [-5.189, 3.686, -13.859], [-2.146, 7.315, -13.835], [-5.227, -0.067, -13.874], [-1.55, 2.702, -13.818], [-3.14, -1.814, -13.192], [-3.833, 1.935, -13.243], [-6.039, -4.275, -13.217], [-1.131, 5.081, -13.238], [-6.29, 1.821, -12.632], [-3.28, 4.192, -12.556], [-1.988, 0.51, -12.552], [-5.733, -1.972, -12.554], [-1.573, 2.724, -10.725], [-6.238, 0.027, -10.584], [-1.575, 8.113, -10.582], [-4.768, 2.756, -10.583], [-4.752, -2.695, -10.481], [-3.154, 5.405, -10.483], [-3.104, 0.014, -10.481], [-1.517, 4.544, -9.899], [-6.316, -3.682, -9.899], [-3.177, 1.863, -9.898], [-1.55, -0.966, -9.829], [-4.679, -0.86, -9.828], [-4.779, 4.55, -9.83], [-6.291, 1.816, -9.758], [-6.307, -3.643, -7.912], [-1.556, 4.531, -7.912], [-3.146, 1.836, -7.912], [-1.566, -0.916, -7.867], [-4.714, -0.898, -7.866], [-4.728, 4.538, -7.867], [-6.29, 1.816, -7.841], [-1.572, 2.724, -7.331], [-3.141, 5.437, -7.329], [-3.138, 0.01, -7.329], [-4.731, -2.723, -7.329], [-0.011, 0.004, -7.302], [-6.29, -0.012, -7.302], [-4.708, 2.731, -7.302], [-4.724, -2.724, -5.426], [-6.294, -0.002, -5.411], [-3.142, 0.005, -5.426], [-4.715, 2.722, -5.411], [0.0, 0.004, -5.411], [-1.573, 2.724, -5.43], [-3.143, 5.443, -5.426], [-6.293, -3.628, -4.76], [-1.575, 4.537, -4.76], [-4.715, -0.908, -4.766], [-6.291, 1.816, -4.759], [-1.574, -0.911, -4.766], [-3.141, 1.816, -4.76], [-4.72, 4.542, -4.766], [-6.291, -3.632, -2.798], [-1.573, 4.54, -2.798], [-4.718, -0.908, -2.798], [-6.291, 1.816, -2.798], [-1.573, -0.908, -2.798], [-3.145, 1.816, -2.798], [-4.718, 4.54, -2.798], [-4.718, -2.724, -2.226], [-6.291, 0.0, -2.226], [-3.145, 0.0, -2.226], [-4.718, 2.724, -2.226], [0.0, 0.0, -2.226], [-1.573, 2.724, -2.226], [-3.145, 5.448, -2.226], [-4.718, -2.724, -0.334], [-6.291, 0.0, -0.334], [-3.145, 0.0, -0.334], [-4.718, 2.724, -0.334], [0.0, 0.0, -0.334], [-1.573, 2.724, -0.334], [-3.145, 5.448, -0.334], [-6.291, -3.632, 0.334], [-1.573, 4.54, 0.334], [-4.718, -0.908, 0.334], [-6.291, 1.816, 0.334], [-1.573, -0.908, 0.334], [-3.145, 1.816, 0.334], [-4.718, 4.54, 0.334], [-6.291, -3.632, 2.3], [-1.573, 4.54, 2.3], [-4.718, -0.908, 2.3], [-6.291, 1.816, 2.3], [-1.573, -0.908, 2.3], [-3.145, 1.816, 2.3], [-4.718, 4.54, 2.3], [-4.718, -2.724, 2.872], [-6.291, 0.0, 2.872], [-3.145, 0.0, 2.872], [-4.718, 2.724, 2.872], [0.0, 0.0, 2.872], [-1.573, 2.724, 2.872], [-3.145, 5.448, 2.872], [-4.706, -2.723, 4.759], [-6.285, 0.001, 4.762], [-3.152, -0.008, 4.766], [-4.727, 2.73, 4.768], [0.001, -0.01, 4.766], [-1.572, 2.725, 4.79], [-3.149, 5.453, 4.766], [-6.259, -3.644, 5.395], [-1.571, 4.571, 5.404], [-4.725, -0.916, 5.45], [-6.29, 1.808, 5.449], [-1.577, -0.906, 5.445], [-3.171, 1.802, 5.394], [-4.715, 4.545, 5.453], [-1.565, 2.72, 7.632], [-6.284, -0.023, 8.044], [-6.28, -3.621, 7.369], [-1.576, -0.906, 7.397], [-4.716, 4.543, 7.408], [-6.287, 1.803, 7.402], [-4.73, -0.915, 7.393], [-3.145, 1.813, 7.384], [-1.568, 4.538, 7.396], [-3.167, -0.014, 7.988], [-3.134, 5.448, 8.004], [0.004, 0.019, 7.981], [-4.72, 2.729, 7.979], [-4.723, -2.715, 8.052], [0.007, 0.05, 9.813], [-3.102, 5.464, 9.882], [-4.709, -0.956, 10.773], [-3.292, 1.722, 10.683], [-4.713, 2.73, 9.853], [-4.706, -2.733, 9.897], [-1.598, 4.78, 11.055], [-3.173, 0.015, 9.847], [-6.327, 1.804, 10.42], [-4.676, 4.568, 10.457], [-1.554, -0.851, 10.395], [-6.295, -0.045, 9.921], [-1.831, 2.781, 11.221], [-6.108, -3.725, 11.624], [-6.436, 2.129, 12.037], [-1.377, -0.462, 11.977], [-4.698, 4.589, 12.153], [-3.932, 1.332, 12.248], [-2.971, 3.2, 13.48], [-6.065, 0.307, 13.561], [-2.659, -1.276, 13.651], [-4.93, -1.777, 14.173], [-1.678, 1.067, 14.015], [-2.105, 5.464, 14.282], [-5.189, 2.41, 14.223], [-3.992, 0.173, 14.907], [-5.442, -3.834, 16.132], [-2.234, -1.091, 15.976], [-6.309, 0.337, 15.881], [-3.0, 2.953, 15.904], [-5.409, 2.635, 16.623], [-2.315, 5.256, 16.67], [-4.745, -1.574, 16.626], [-1.473, 1.176, 16.615], [-4.68, 4.844, 17.461], [-0.754, 3.383, 17.373], [-3.84, 0.732, 17.417], [-1.508, 7.548, 17.381], [-4.3, 4.853, 15.036], [-6.231, 0.072, 18.283], [-5.466, 2.553, 19.065], [-2.356, 5.251, 19.121], [-4.612, -1.601, 19.071], [-1.515, 1.158, 19.04], [-3.919, 0.726, 19.777], [-0.703, 3.484, 19.787], [-4.679, 4.786, 19.817], [-1.538, 7.509, 19.828]]}}, {"contact_face": "(110)", "contact_strains_percent": [4.7, -3.8], "area_angstrom2": 68.5, "formula": "H41Al32Ga38La21N73", "electron_barrier_eV": 0.42, "hole_barrier_eV": 3.76, "interface_energy_J_per_m2": 0.94, "rough_electron_barrier_at_the_opposite_face_eV": 2.37, "k_mesh": [6, 2, 1], "largest_force_eV_per_angstrom": 0.155, "relaxation_settled": true, "thickest_mixed_layer_angstrom": 0.8, "contact_atoms": 62, "contact_atoms_over_3.6_angstrom_from_the_semiconductors": 42, "structure_from_the_learned_potential": {"lattice_angstrom": [[0.0, 5.448, 0.0], [-12.582, 0.0, 0.0], [2.406, -2.822, 36.69]], "species": ["H", "H", "H", "La", "La", "H", "H", "La", "H", "H", "H", "H", "H", "H", "H", "H", "La", "La", "La", "N", "N", "N", "N", "N", "N", "N", "N", "Ga", "Ga", "Ga", "Ga", "Ga", "Ga", "Ga", "Ga", "N", "N", "N", "N", "N", "N", "N", "N", "Al", "Al", "Al", "Al", "Al", "Al", "Al", "Al", "N", "N", "N", "N", "N", "N", "N", "N", "Ga", "Ga", "Ga", "Ga", "Ga", "Ga", "Ga", "Ga", "N", "N", "N", "N", "N", "N", "N", "N", "Al", "Al", "Al", "Al", "Al", "Al", "Al", "Al", "N", "N", "N", "N", "N", "N", "N", "N", "Ga", "Ga", "Ga", "Ga", "Ga", "Ga", "Ga", "Ga", "N", "N", "N", "N", "N", "N", "N", "N", "Al", "Al", "Al", "Al", "Al", "Al", "Al", "Al", "N", "N", "N", "N", "N", "N", "N", "N", "Ga", "Ga", "Ga", "Ga", "Ga", "Ga", "Ga", "Ga", "Al", "Al", "N", "N", "N", "N", "N", "N", "N", "N", "Al", "Al", "Al", "Al", "Al", "Al", "Ga", "Ga", "N", "N", "N", "N", "N", "N", "Ga", "N", "Ga", "Ga", "Ga", "La", "La", "N", "H", "La", "N", "H", "La", "La", "H", "La", "H", "H", "H", "H", "H", "H", "H", "H", "H", "H", "La", "La", "La", "H", "H", "H", "H", "H", "H", "La", "La", "La", "H", "H", "H", "H", "H", "H", "La", "La", "La", "H", "H", "H"], "cartesian_positions_angstrom": [[-3.893, 1.303, -16.506], [-12.148, 1.518, -16.77], [-7.583, 2.747, -14.528], [-5.387, 1.48, -14.602], [-1.038, 1.526, -14.681], [-11.681, 2.908, -14.807], [-7.488, 0.232, -14.564], [-9.765, 1.468, -14.54], [-11.768, 5.519, -14.804], [-3.281, 2.705, -14.558], [-3.26, 0.124, -14.351], [-5.41, 3.864, -13.768], [-1.129, 3.695, -13.662], [-9.648, 4.827, -13.682], [-11.809, 1.532, -13.152], [-9.56, 2.818, -12.777], [-7.68, 4.21, -12.38], [-11.606, 4.044, -12.402], [-3.197, 3.804, -12.227], [-1.606, 2.754, -10.672], [-6.363, 5.421, -10.583], [-4.693, 2.747, -10.65], [-7.85, 2.807, -10.509], [-3.154, 5.395, -10.53], [-9.407, 5.393, -10.606], [-12.52, 5.394, -10.525], [-11.036, 2.796, -10.479], [-9.442, 1.811, -10.012], [-6.286, 1.816, -9.976], [-0.016, 1.796, -9.972], [-3.142, 1.769, -9.903], [-1.506, 4.544, -9.819], [-4.809, 4.56, -9.827], [-10.937, 4.585, -9.69], [-7.901, 4.592, -9.644], [-6.282, 1.813, -7.945], [-0.015, 1.812, -7.94], [-9.434, 1.805, -7.938], [-3.146, 1.81, -7.936], [-4.733, 4.538, -7.893], [-1.568, 4.533, -7.887], [-10.994, 4.553, -7.798], [-7.865, 4.551, -7.772], [-11.009, 2.699, -7.348], [-4.722, 2.713, -7.345], [-7.866, 2.693, -7.333], [-1.57, 2.711, -7.338], [-3.147, 5.445, -7.338], [-0.008, 0.018, -7.308], [-6.276, 0.025, -7.29], [-9.439, 0.037, -7.253], [-9.438, 0.009, -5.382], [-11.012, 2.716, -5.439], [-6.282, 5.455, -5.41], [-7.862, 2.716, -5.432], [-3.147, 5.449, -5.443], [-4.718, 2.723, -5.444], [-0.009, 0.004, -5.42], [-1.577, 2.72, -5.439], [-11.017, 4.534, -4.764], [-12.584, 1.819, -4.762], [-7.859, 4.536, -4.762], [-9.439, 1.827, -4.751], [-4.712, 4.537, -4.763], [-6.288, 1.822, -4.756], [-1.578, 4.537, -4.766], [-3.147, 1.815, -4.767], [-11.009, 4.54, -2.798], [-12.582, 1.816, -2.798], [-7.864, 4.54, -2.798], [-9.436, 1.816, -2.798], [-4.718, 4.54, -2.798], [-6.291, 1.816, -2.798], [-1.573, 4.54, -2.798], [-3.145, 1.816, -2.798], [-9.436, 0.0, -2.226], [-11.009, 2.724, -2.226], [-6.291, 5.448, -2.226], [-7.864, 2.724, -2.226], [-3.145, 5.448, -2.226], [-4.718, 2.724, -2.226], [0.0, 0.0, -2.226], [-1.573, 2.724, -2.226], [-9.436, 0.0, -0.334], [-11.009, 2.724, -0.334], [-6.291, 5.448, -0.334], [-7.864, 2.724, -0.334], [-3.145, 5.448, -0.334], [-4.718, 2.724, -0.334], [0.0, 0.0, -0.334], [-1.573, 2.724, -0.334], [-11.009, 4.54, 0.334], [-12.582, 1.816, 0.334], [-7.864, 4.54, 0.334], [-9.436, 1.816, 0.334], [-4.718, 4.54, 0.334], [-6.291, 1.816, 0.334], [-1.573, 4.54, 0.334], [-3.145, 1.816, 0.334], [-11.009, 4.54, 2.3], [-12.582, 1.816, 2.3], [-7.864, 4.54, 2.3], [-9.436, 1.816, 2.3], [-4.718, 4.54, 2.3], [-6.291, 1.816, 2.3], [-1.573, 4.54, 2.3], [-3.145, 1.816, 2.3], [-9.436, 0.0, 2.872], [-11.009, 2.724, 2.872], [-6.291, 5.448, 2.872], [-7.864, 2.724, 2.872], [-3.145, 5.448, 2.872], [-4.718, 2.724, 2.872], [0.0, 0.0, 2.872], [-1.573, 2.724, 2.872], [-9.426, -0.008, 4.759], [-11.018, 2.726, 4.858], [-6.291, 5.455, 4.795], [-7.846, 2.73, 4.788], [-3.135, 5.448, 4.77], [-4.719, 2.719, 4.795], [-0.019, -0.007, 4.763], [-1.592, 2.734, 4.767], [-11.018, 4.602, 5.385], [-12.654, 1.79, 5.386], [-7.86, 4.547, 5.427], [-9.396, 1.792, 5.365], [-4.698, 4.546, 5.406], [-6.279, 1.818, 5.433], [-1.583, 4.532, 5.457], [-3.14, 1.804, 5.435], [-4.635, 2.751, 7.917], [-11.037, 2.728, 7.416], [-9.46, 1.8, 7.363], [-4.685, 4.54, 7.37], [-12.6, 1.8, 7.386], [-1.553, 4.538, 7.421], [-7.889, 4.562, 7.403], [-11.009, 4.564, 7.394], [-6.307, 1.817, 7.52], [-3.11, 1.8, 7.407], [-7.969, 2.761, 7.936], [-6.257, 5.367, 7.927], [-3.123, 5.439, 8.009], [-1.551, 2.729, 8.029], [-9.46, 0.023, 8.029], [-0.008, 0.012, 8.037], [-6.343, 1.839, 9.794], [-3.118, 1.838, 10.548], [-7.966, 2.745, 9.832], [-12.529, -0.042, 9.894], [-1.552, 2.725, 9.887], [-6.23, 5.41, 9.864], [-9.473, -0.049, 9.909], [-3.118, 5.416, 9.912], [-7.839, 4.537, 10.421], [-4.707, 2.722, 9.826], [-11.026, 4.496, 10.496], [-1.522, 4.496, 10.597], [-4.631, 4.432, 10.789], [-9.161, 1.7, 11.7], [-0.443, 1.634, 11.717], [-11.014, 3.094, 11.723], [-7.814, 4.967, 12.04], [-5.134, 1.413, 12.575], [-1.093, 4.714, 12.554], [-7.118, 2.527, 12.474], [-11.651, 4.124, 13.861], [-2.852, 4.056, 13.912], [-11.611, 1.208, 14.076], [-7.232, 4.136, 14.146], [-3.415, 1.48, 14.234], [-9.302, 0.035, 13.924], [-0.991, 2.583, 14.072], [-9.292, 2.829, 14.027], [-5.229, 2.883, 14.364], [-5.155, -0.124, 14.331], [-0.943, 4.482, 15.459], [-11.412, 0.038, 16.156], [-3.053, 0.025, 16.219], [-7.271, 0.08, 16.137], [-0.918, 1.344, 16.028], [-5.058, 1.387, 16.174], [-9.439, 1.388, 15.913], [-7.278, 2.722, 16.12], [-11.469, 2.764, 16.076], [-2.986, 2.734, 16.236], [-0.917, 2.69, 18.055], [-5.165, 2.786, 18.182], [-9.383, 2.748, 17.914], [-3.018, 4.095, 18.237], [-7.295, 4.107, 18.111], [-11.407, 4.115, 18.11], [-9.382, 0.026, 17.913], [-0.948, 0.04, 18.136], [-5.161, -0.03, 18.182], [-3.186, 0.069, 20.229], [-7.301, 0.038, 20.115], [-11.588, 0.124, 20.118], [-5.228, 1.378, 20.167], [-9.41, 1.384, 19.94], [-1.063, 1.424, 20.19], [-11.575, 2.66, 20.103], [-3.241, 2.671, 20.212], [-7.306, 2.685, 20.085]]}, "structure_relaxed_in_r2scan": {"lattice_angstrom": [[0.0, 5.448, 0.0], [-12.582, 0.0, 0.0], [2.458, -2.823, 36.729]], "species": ["H", "H", "H", "La", "La", "H", "H", "La", "H", "H", "H", "H", "H", "H", "H", "H", "La", "La", "La", "N", "N", "N", "N", "N", "N", "N", "N", "Ga", "Ga", "Ga", "Ga", "Ga", "Ga", "Ga", "Ga", "N", "N", "N", "N", "N", "N", "N", "N", "Al", "Al", "Al", "Al", "Al", "Al", "Al", "Al", "N", "N", "N", "N", "N", "N", "N", "N", "Ga", "Ga", "Ga", "Ga", "Ga", "Ga", "Ga", "Ga", "N", "N", "N", "N", "N", "N", "N", "N", "Al", "Al", "Al", "Al", "Al", "Al", "Al", "Al", "N", "N", "N", "N", "N", "N", "N", "N", "Ga", "Ga", "Ga", "Ga", "Ga", "Ga", "Ga", "Ga", "N", "N", "N", "N", "N", "N", "N", "N", "Al", "Al", "Al", "Al", "Al", "Al", "Al", "Al", "N", "N", "N", "N", "N", "N", "N", "N", "Ga", "Ga", "Ga", "Ga", "Ga", "Ga", "Ga", "Ga", "Al", "Al", "N", "N", "N", "N", "N", "N", "N", "N", "Al", "Al", "Al", "Al", "Al", "Al", "Ga", "Ga", "N", "N", "N", "N", "N", "N", "Ga", "N", "Ga", "Ga", "Ga", "La", "La", "N", "H", "La", "N", "H", "La", "La", "H", "La", "H", "H", "H", "H", "H", "H", "H", "H", "H", "H", "La", "La", "La", "H", "H", "H", "H", "H", "H", "La", "La", "La", "H", "H", "H", "H", "H", "H", "La", "La", "La", "H", "H", "H"], "cartesian_positions_angstrom": [[-3.65, 1.384, -16.443], [-11.943, 1.479, -16.752], [-7.56, 2.737, -14.482], [-5.375, 1.511, -14.59], [-1.039, 1.513, -14.647], [-11.687, 2.929, -14.801], [-7.471, 0.281, -14.488], [-9.756, 1.475, -14.588], [-11.777, 5.5, -14.78], [-3.258, 2.731, -14.535], [-3.237, 0.144, -14.263], [-5.428, 3.839, -13.61], [-1.138, 3.726, -13.62], [-9.632, 4.742, -13.816], [-11.812, 1.546, -13.132], [-9.541, 2.803, -12.783], [-7.692, 4.203, -12.394], [-11.589, 4.027, -12.432], [-3.221, 3.829, -12.244], [-1.598, 2.749, -10.642], [-6.356, 5.424, -10.551], [-4.692, 2.747, -10.605], [-7.848, 2.8, -10.486], [-3.151, 5.412, -10.52], [-9.408, 5.399, -10.581], [-12.524, 5.401, -10.53], [-11.029, 2.798, -10.463], [-9.44, 1.813, -10.012], [-6.281, 1.815, -9.971], [-0.015, 1.799, -9.979], [-3.138, 1.781, -9.9], [-1.507, 4.543, -9.831], [-4.801, 4.561, -9.824], [-10.944, 4.592, -9.7], [-7.894, 4.592, -9.654], [-6.282, 1.813, -7.922], [-0.013, 1.811, -7.928], [-9.434, 1.806, -7.922], [-3.144, 1.812, -7.916], [-4.727, 4.539, -7.877], [-1.569, 4.534, -7.878], [-10.997, 4.554, -7.795], [-7.866, 4.55, -7.771], [-11.009, 2.7, -7.351], [-4.722, 2.713, -7.342], [-7.866, 2.694, -7.333], [-1.566, 2.712, -7.34], [-3.144, 5.447, -7.336], [-0.009, 0.019, -7.313], [-6.276, 0.024, -7.293], [-9.44, 0.036, -7.261], [-9.436, 0.007, -5.38], [-11.012, 2.717, -5.431], [-6.282, 5.453, -5.402], [-7.861, 2.716, -5.421], [-3.145, 5.448, -5.431], [-4.715, 2.723, -5.432], [-0.007, 0.003, -5.413], [-1.575, 2.722, -5.43], [-11.016, 4.534, -4.772], [-12.583, 1.818, -4.769], [-7.858, 4.535, -4.768], [-9.439, 1.825, -4.759], [-4.711, 4.536, -4.769], [-6.287, 1.821, -4.764], [-1.576, 4.537, -4.772], [-3.145, 1.815, -4.773], [-11.009, 4.54, -2.798], [-12.582, 1.816, -2.798], [-7.864, 4.54, -2.798], [-9.436, 1.816, -2.798], [-4.718, 4.54, -2.798], [-6.291, 1.816, -2.798], [-1.573, 4.54, -2.798], [-3.145, 1.816, -2.798], [-9.436, 0.0, -2.226], [-11.009, 2.724, -2.226], [-6.291, 5.448, -2.226], [-7.864, 2.724, -2.226], [-3.145, 5.448, -2.226], [-4.718, 2.724, -2.226], [0.0, 0.0, -2.226], [-1.573, 2.724, -2.226], [-9.436, 0.0, -0.334], [-11.009, 2.724, -0.334], [-6.291, 5.448, -0.334], [-7.864, 2.724, -0.334], [-3.145, 5.448, -0.334], [-4.718, 2.724, -0.334], [0.0, 0.0, -0.334], [-1.573, 2.724, -0.334], [-11.009, 4.54, 0.334], [-12.582, 1.816, 0.334], [-7.864, 4.54, 0.334], [-9.436, 1.816, 0.334], [-4.718, 4.54, 0.334], [-6.291, 1.816, 0.334], [-1.573, 4.54, 0.334], [-3.145, 1.816, 0.334], [-11.009, 4.54, 2.3], [-12.582, 1.816, 2.3], [-7.864, 4.54, 2.3], [-9.436, 1.816, 2.3], [-4.718, 4.54, 2.3], [-6.291, 1.816, 2.3], [-1.573, 4.54, 2.3], [-3.145, 1.816, 2.3], [-9.436, 0.0, 2.872], [-11.009, 2.724, 2.872], [-6.291, 5.448, 2.872], [-7.864, 2.724, 2.872], [-3.145, 5.448, 2.872], [-4.718, 2.724, 2.872], [0.0, 0.0, 2.872], [-1.573, 2.724, 2.872], [-9.43, -0.008, 4.758], [-11.016, 2.727, 4.807], [-6.29, 5.446, 4.775], [-7.854, 2.729, 4.772], [-3.146, 5.448, 4.771], [-4.718, 2.72, 4.779], [-0.014, -0.006, 4.76], [-1.592, 2.731, 4.768], [-11.016, 4.582, 5.397], [-12.632, 1.8, 5.391], [-7.856, 4.544, 5.444], [-9.408, 1.798, 5.378], [-4.712, 4.539, 5.437], [-6.283, 1.811, 5.44], [-1.588, 4.54, 5.458], [-3.151, 1.807, 5.455], [-4.71, 2.72, 7.961], [-11.028, 2.724, 7.542], [-9.46, 1.799, 7.357], [-4.71, 4.534, 7.401], [-12.594, 1.808, 7.369], [-1.567, 4.55, 7.408], [-7.882, 4.554, 7.406], [-11.017, 4.555, 7.388], [-6.31, 1.808, 7.41], [-3.135, 1.805, 7.42], [-7.916, 2.728, 7.952], [-6.275, 5.422, 7.98], [-3.142, 5.432, 8.039], [-1.555, 2.741, 8.022], [-9.456, 0.012, 8.04], [-0.015, 0.015, 8.046], [-6.406, 1.844, 10.244], [-3.072, 1.87, 10.468], [-7.992, 2.709, 9.799], [-12.552, -0.02, 9.887], [-1.51, 2.746, 9.859], [-6.275, 5.416, 9.899], [-9.485, -0.045, 9.903], [-3.141, 5.411, 9.94], [-7.886, 4.49, 10.422], [-4.751, 2.682, 9.853], [-11.05, 4.538, 10.534], [-1.518, 4.498, 10.635], [-4.681, 4.412, 10.774], [-9.214, 1.694, 11.752], [-0.451, 1.645, 11.824], [-10.989, 3.112, 11.719], [-7.994, 4.44, 12.058], [-4.753, 1.329, 12.683], [-1.087, 4.702, 12.548], [-6.774, 2.085, 12.03], [-11.479, 4.139, 13.915], [-2.683, 4.079, 14.092], [-11.427, 1.184, 13.909], [-7.049, 4.089, 14.229], [-2.898, 1.39, 14.219], [-9.123, -0.014, 13.958], [-0.777, 2.638, 14.196], [-9.116, 2.845, 14.023], [-5.015, 2.832, 14.418], [-4.934, -0.145, 14.427], [-0.775, 4.528, 15.528], [-11.248, 0.041, 16.152], [-2.894, 0.017, 16.318], [-7.093, 0.042, 16.133], [-0.802, 1.366, 16.14], [-4.95, 1.367, 16.319], [-9.231, 1.382, 15.964], [-7.082, 2.712, 16.154], [-11.308, 2.791, 16.063], [-2.839, 2.761, 16.298], [-0.812, 2.731, 18.118], [-5.03, 2.809, 18.241], [-9.247, 2.76, 17.937], [-2.937, 4.102, 18.319], [-7.151, 4.104, 18.149], [-11.258, 4.118, 18.104], [-9.236, 0.015, 17.945], [-0.819, 0.025, 18.175], [-5.035, -0.047, 18.259], [-3.028, 0.104, 20.306], [-7.185, 0.072, 20.168], [-11.402, 0.106, 20.179], [-5.093, 1.39, 20.201], [-9.279, 1.397, 19.96], [-0.876, 1.409, 20.161], [-11.407, 2.662, 20.15], [-3.046, 2.64, 20.294], [-7.177, 2.668, 20.134]]}}, {"contact_face": "(111)", "contact_strains_percent": [3.9, 3.9], "area_angstrom2": 60.0, "formula": "H35Al28Ga34La16N64", "electron_barrier_eV": 1.37, "hole_barrier_eV": 2.81, "interface_energy_J_per_m2": 0.52, "rough_electron_barrier_at_the_opposite_face_eV": 1.6, "k_mesh": [4, 4, 1], "largest_force_eV_per_angstrom": 0.38, "relaxation_settled": false, "thickest_mixed_layer_angstrom": 2.8, "contact_atoms": 51, "contact_atoms_over_3.6_angstrom_from_the_semiconductors": 26, "structure_from_the_learned_potential": {"lattice_angstrom": [[-1.573, 8.172, 0.0], [-6.291, -5.448, 0.0], [1.639, -0.822, 35.424]], "species": ["H", "H", "H", "H", "H", "H", "H", "H", "H", "H", "H", "H", "H", "La", "La", "La", "La", "N", "N", "N", "N", "N", "N", "N", "Ga", "Ga", "Ga", "Ga", "Ga", "Ga", "Ga", "N", "N", "N", "N", "N", "N", "N", "Al", "Al", "Al", "Al", "Al", "Al", "Al", "N", "N", "N", "N", "N", "N", "N", "Ga", "Ga", "Ga", "Ga", "Ga", "Ga", "Ga", "N", "N", "N", "N", "N", "N", "N", "Al", "Al", "Al", "Al", "Al", "Al", "Al", "N", "N", "N", "N", "N", "N", "N", "Ga", "Ga", "Ga", "Ga", "Ga", "Ga", "Ga", "N", "N", "N", "N", "N", "N", "N", "Al", "Al", "Al", "Al", "Al", "Al", "Al", "N", "N", "N", "N", "N", "N", "N", "Ga", "Ga", "Ga", "Ga", "Ga", "Ga", "Ga", "Al", "Al", "Al", "N", "N", "N", "N", "N", "N", "N", "Al", "Al", "Al", "Al", "Ga", "Ga", "N", "Ga", "N", "N", "Ga", "Ga", "N", "Ga", "N", "N", "N", "La", "H", "H", "La", "La", "La", "H", "H", "H", "H", "N", "H", "H", "H", "H", "La", "La", "La", "La", "H", "H", "H", "H", "H", "H", "H", "H", "H", "H", "H", "H", "La", "La", "La", "La"], "cartesian_positions_angstrom": [[-2.555, 3.561, -17.762], [-4.815, 0.976, -15.017], [-1.625, 3.593, -15.059], [-3.949, -3.035, -15.026], [-0.808, -0.396, -15.085], [-2.511, 1.055, -14.001], [-6.291, 3.032, -14.1], [-5.873, -0.95, -14.002], [-3.051, 5.566, -13.79], [-3.762, 3.15, -13.361], [-3.37, -1.064, -13.293], [-6.342, -3.481, -13.199], [-7.156, 0.802, -13.203], [-5.312, 4.806, -12.603], [-1.115, -0.417, -12.586], [-1.5, 3.975, -12.567], [-4.731, 0.932, -12.431], [-4.751, 2.717, -10.669], [-3.137, 0.03, -10.675], [-6.276, -0.025, -10.66], [-3.147, 5.44, -10.676], [-0.065, -0.015, -10.516], [-1.561, 2.789, -10.519], [-4.672, -2.769, -10.523], [-3.117, 1.848, -9.885], [-4.707, -0.946, -9.889], [-6.337, 1.825, -9.886], [-6.292, -3.627, -9.89], [-4.662, 4.492, -9.782], [-1.639, -0.946, -9.782], [-1.565, 4.612, -9.764], [-6.291, 1.812, -7.931], [-4.714, -0.905, -7.933], [-3.15, 1.818, -7.932], [-6.291, -3.63, -7.919], [-4.699, 4.529, -7.874], [-1.574, 4.562, -7.863], [-1.591, -0.921, -7.874], [-4.725, -2.724, -7.328], [-6.288, -5.441, -7.328], [-1.569, 2.717, -7.324], [-4.72, 2.707, -7.312], [-3.159, 0.008, -7.313], [-6.274, 0.009, -7.309], [-3.148, 5.448, -7.262], [-4.719, -2.721, -5.443], [-6.286, 0.001, -5.432], [-3.149, 0.005, -5.435], [-4.721, 2.72, -5.434], [-0.0, -0.0, -5.443], [-1.576, 2.723, -5.44], [-3.148, 5.449, -5.402], [-6.291, -3.631, -4.762], [-1.568, 4.537, -4.752], [-4.717, -0.909, -4.754], [-6.294, 1.817, -4.754], [-1.573, -0.899, -4.752], [-3.146, 1.819, -4.754], [-4.726, 4.538, -4.752], [-6.291, -3.632, -2.798], [-1.573, 4.54, -2.798], [-4.718, -0.908, -2.798], [-6.291, 1.816, -2.798], [-1.573, -0.908, -2.798], [-3.145, 1.816, -2.798], [-4.718, 4.54, -2.798], [-4.718, -2.724, -2.226], [-6.291, 0.0, -2.226], [-3.145, 0.0, -2.226], [-4.718, 2.724, -2.226], [0.0, 0.0, -2.226], [-1.573, 2.724, -2.226], [-3.145, 5.448, -2.226], [-4.718, -2.724, -0.334], [-6.291, 0.0, -0.334], [-3.145, 0.0, -0.334], [-4.718, 2.724, -0.334], [0.0, 0.0, -0.334], [-1.573, 2.724, -0.334], [-3.145, 5.448, -0.334], [-6.291, -3.632, 0.334], [-1.573, 4.54, 0.334], [-4.718, -0.908, 0.334], [-6.291, 1.816, 0.334], [-1.573, -0.908, 0.334], [-3.145, 1.816, 0.334], [-4.718, 4.54, 0.334], [-6.291, -3.632, 2.3], [-1.573, 4.54, 2.3], [-4.718, -0.908, 2.3], [-6.291, 1.816, 2.3], [-1.573, -0.908, 2.3], [-3.145, 1.816, 2.3], [-4.718, 4.54, 2.3], [-4.718, -2.724, 2.872], [-6.291, 0.0, 2.872], [-3.145, 0.0, 2.872], [-4.718, 2.724, 2.872], [0.0, 0.0, 2.872], [-1.573, 2.724, 2.872], [-3.145, 5.448, 2.872], [-4.711, -2.768, 4.756], [-6.319, 0.026, 4.754], [-3.149, -0.001, 4.777], [-4.689, 2.717, 4.794], [-0.017, -0.004, 4.809], [-1.585, 2.722, 4.797], [-3.15, 5.478, 4.783], [-6.299, -3.631, 5.401], [-1.594, 4.551, 5.395], [-4.736, -0.918, 5.449], [-6.278, 1.841, 5.401], [-1.604, -0.895, 5.485], [-3.141, 1.784, 5.481], [-4.685, 4.534, 5.413], [-4.66, -2.492, 7.551], [-1.494, 8.176, 7.959], [-6.11, -0.08, 7.575], [-4.679, 4.619, 7.414], [-3.104, 1.814, 7.507], [-1.517, 4.579, 7.378], [-6.209, -3.589, 7.452], [-6.21, 1.803, 7.427], [-1.573, -0.86, 7.518], [-4.757, -0.917, 8.592], [-1.509, 2.795, 7.972], [-4.666, 2.804, 8.032], [-3.096, 0.046, 8.257], [-3.075, 5.468, 8.075], [-6.136, -3.52, 10.27], [-6.087, 2.04, 10.648], [-4.564, 2.846, 9.914], [-1.496, 4.606, 11.04], [-1.396, 2.882, 9.872], [-2.978, 5.494, 9.944], [-1.368, -0.902, 10.531], [-4.746, -0.802, 10.491], [-2.956, 0.119, 10.281], [-2.97, 2.007, 10.547], [-7.702, 2.805, 9.892], [-6.139, 0.261, 11.234], [-4.909, -2.572, 11.307], [-4.384, 4.557, 11.702], [-3.047, 2.31, 12.208], [-1.512, -1.337, 12.228], [-6.275, -2.58, 13.41], [-0.982, 6.786, 13.462], [-2.841, 0.233, 13.393], [-6.108, 2.895, 12.168], [-0.832, 4.719, 14.529], [-3.932, -2.006, 13.989], [-4.878, 1.459, 14.163], [-0.657, 0.691, 13.87], [-3.229, 0.071, 15.67], [-5.74, -2.871, 15.776], [-4.104, 4.136, 15.722], [-6.941, 1.6, 15.85], [-3.654, -2.104, 16.5], [-0.706, 0.658, 16.398], [-4.563, 1.871, 16.508], [-1.845, 4.623, 16.637], [-2.289, 2.32, 15.546], [-6.228, 3.72, 17.437], [-3.083, 6.561, 15.21], [-3.07, 3.03, 17.633], [-2.746, 0.621, 17.765], [-1.18, -1.421, 17.397], [-2.192, -3.107, 17.915], [-5.594, -0.242, 17.442], [-3.998, -2.027, 18.933], [-0.58, 0.545, 18.953], [-4.774, 1.87, 18.929], [-1.548, 4.758, 19.011], [-4.585, -4.461, 19.848], [-1.598, -1.613, 19.704], [-5.511, -0.339, 19.868], [-2.269, 2.25, 19.59]]}, "structure_relaxed_in_r2scan": {"lattice_angstrom": [[-1.573, 8.172, 0.0], [-6.291, -5.448, 0.0], [1.378, -0.745, 35.696]], "species": ["H", "H", "H", "H", "H", "H", "H", "H", "H", "H", "H", "H", "H", "La", "La", "La", "La", "N", "N", "N", "N", "N", "N", "N", "Ga", "Ga", "Ga", "Ga", "Ga", "Ga", "Ga", "N", "N", "N", "N", "N", "N", "N", "Al", "Al", "Al", "Al", "Al", "Al", "Al", "N", "N", "N", "N", "N", "N", "N", "Ga", "Ga", "Ga", "Ga", "Ga", "Ga", "Ga", "N", "N", "N", "N", "N", "N", "N", "Al", "Al", "Al", "Al", "Al", "Al", "Al", "N", "N", "N", "N", "N", "N", "N", "Ga", "Ga", "Ga", "Ga", "Ga", "Ga", "Ga", "N", "N", "N", "N", "N", "N", "N", "Al", "Al", "Al", "Al", "Al", "Al", "Al", "N", "N", "N", "N", "N", "N", "N", "Ga", "Ga", "Ga", "Ga", "Ga", "Ga", "Ga", "Al", "Al", "Al", "N", "N", "N", "N", "N", "N", "N", "Al", "Al", "Al", "Al", "Ga", "Ga", "N", "Ga", "N", "N", "Ga", "Ga", "N", "Ga", "N", "N", "N", "La", "H", "H", "La", "La", "La", "H", "H", "H", "H", "N", "H", "H", "H", "H", "La", "La", "La", "La", "H", "H", "H", "H", "H", "H", "H", "H", "H", "H", "H", "H", "La", "La", "La", "La"], "cartesian_positions_angstrom": [[-2.016, 3.376, -17.375], [-4.789, 0.924, -14.944], [-1.702, 3.661, -15.063], [-4.092, -3.17, -15.076], [-0.901, -0.336, -15.111], [-2.415, 1.466, -13.39], [-6.156, 2.801, -13.596], [-5.667, -1.252, -13.575], [-3.248, 5.603, -13.811], [-3.873, 3.274, -13.399], [-3.319, -0.882, -13.405], [-6.333, -3.604, -13.336], [-7.204, 0.659, -13.371], [-5.481, 4.913, -12.664], [-1.053, -0.372, -12.636], [-1.607, 3.83, -12.64], [-4.796, 0.946, -12.503], [-4.741, 2.716, -10.61], [-3.139, 0.013, -10.615], [-6.278, -0.006, -10.6], [-3.143, 5.442, -10.623], [-0.056, -0.014, -10.493], [-1.563, 2.782, -10.491], [-4.684, -2.759, -10.483], [-3.127, 1.831, -9.893], [-4.71, -0.928, -9.886], [-6.325, 1.828, -9.878], [-6.297, -3.629, -9.885], [-4.658, 4.495, -9.81], [-1.638, -0.948, -9.796], [-1.561, 4.614, -9.79], [-6.293, 1.815, -7.9], [-4.717, -0.906, -7.903], [-3.148, 1.816, -7.906], [-6.293, -3.632, -7.892], [-4.702, 4.53, -7.868], [-1.573, 4.559, -7.858], [-1.59, -0.918, -7.862], [-4.722, -2.725, -7.334], [-6.291, -5.443, -7.328], [-1.572, 2.72, -7.33], [-4.718, 2.711, -7.318], [-3.158, 0.008, -7.317], [-6.278, 0.008, -7.314], [-3.148, 5.447, -7.279], [-4.717, -2.723, -5.431], [-6.287, 0.0, -5.42], [-3.148, 0.003, -5.422], [-4.72, 2.721, -5.423], [-0.001, -0.001, -5.428], [-1.575, 2.724, -5.429], [-3.146, 5.448, -5.4], [-6.291, -3.631, -4.768], [-1.569, 4.537, -4.759], [-4.717, -0.91, -4.761], [-6.293, 1.816, -4.76], [-1.574, -0.903, -4.759], [-3.146, 1.818, -4.76], [-4.724, 4.537, -4.759], [-6.291, -3.632, -2.798], [-1.573, 4.54, -2.798], [-4.718, -0.908, -2.798], [-6.291, 1.816, -2.798], [-1.573, -0.908, -2.798], [-3.145, 1.816, -2.798], [-4.718, 4.54, -2.798], [-4.718, -2.724, -2.226], [-6.291, 0.0, -2.226], [-3.145, 0.0, -2.226], [-4.718, 2.724, -2.226], [0.0, 0.0, -2.226], [-1.573, 2.724, -2.226], [-3.145, 5.448, -2.226], [-4.718, -2.724, -0.334], [-6.291, 0.0, -0.334], [-3.145, 0.0, -0.334], [-4.718, 2.724, -0.334], [0.0, 0.0, -0.334], [-1.573, 2.724, -0.334], [-3.145, 5.448, -0.334], [-6.291, -3.632, 0.334], [-1.573, 4.54, 0.334], [-4.718, -0.908, 0.334], [-6.291, 1.816, 0.334], [-1.573, -0.908, 0.334], [-3.145, 1.816, 0.334], [-4.718, 4.54, 0.334], [-6.291, -3.632, 2.3], [-1.573, 4.54, 2.3], [-4.718, -0.908, 2.3], [-6.291, 1.816, 2.3], [-1.573, -0.908, 2.3], [-3.145, 1.816, 2.3], [-4.718, 4.54, 2.3], [-4.718, -2.724, 2.872], [-6.291, 0.0, 2.872], [-3.145, 0.0, 2.872], [-4.718, 2.724, 2.872], [0.0, 0.0, 2.872], [-1.573, 2.724, 2.872], [-3.145, 5.448, 2.872], [-4.716, -2.726, 4.765], [-6.286, 0.001, 4.76], [-3.142, -0.0, 4.763], [-4.714, 2.723, 4.764], [0.004, 0.002, 4.778], [-1.563, 2.723, 4.771], [-3.14, 5.449, 4.759], [-6.281, -3.628, 5.44], [-1.567, 4.546, 5.425], [-4.716, -0.908, 5.424], [-6.282, 1.81, 5.429], [-1.576, -0.913, 5.429], [-3.14, 1.815, 5.424], [-4.711, 4.542, 5.425], [-4.657, -2.697, 7.988], [-1.569, 8.14, 7.918], [-6.276, -0.022, 7.998], [-4.7, 4.545, 7.371], [-3.134, 1.82, 7.385], [-1.557, 4.547, 7.377], [-6.273, -3.63, 7.436], [-6.278, 1.805, 7.396], [-1.579, -0.916, 7.394], [-4.709, -0.906, 7.378], [-1.582, 2.756, 7.945], [-4.704, 2.744, 7.96], [-3.158, 0.001, 7.969], [-3.131, 5.426, 7.993], [-6.278, -3.61, 10.149], [-6.232, 1.802, 10.424], [-4.683, 2.715, 9.821], [-1.531, 4.596, 10.793], [-1.581, 2.767, 9.862], [-3.092, 5.444, 9.852], [-1.593, -0.926, 10.41], [-4.763, -0.908, 10.828], [-3.157, -0.006, 9.869], [-3.13, 1.803, 10.442], [-7.857, 2.7, 9.852], [-6.273, -0.014, 9.897], [-4.689, -2.679, 9.87], [-4.645, 4.544, 11.336], [-3.127, 2.023, 12.104], [-1.774, -1.118, 12.091], [-6.822, -2.551, 13.628], [-1.344, 6.928, 13.624], [-3.28, 0.116, 13.661], [-6.092, 2.217, 12.023], [-1.238, 4.846, 14.642], [-4.595, -1.862, 14.343], [-5.284, 1.357, 14.406], [-0.969, 0.664, 14.102], [-3.526, 0.152, 15.997], [-6.452, -2.544, 15.946], [-4.382, 4.15, 16.061], [-7.427, 1.576, 16.002], [-4.097, -2.166, 16.676], [-1.135, 0.708, 16.625], [-5.066, 1.925, 16.748], [-2.074, 4.644, 16.744], [-2.481, 2.567, 15.26], [-6.624, 3.786, 17.346], [-3.619, 6.448, 15.083], [-2.868, 2.524, 17.55], [-3.705, 0.429, 18.464], [-1.853, -1.516, 17.497], [-2.74, -3.502, 18.354], [-5.919, -0.322, 17.416], [-4.356, -1.999, 19.171], [-1.145, 0.542, 19.268], [-5.11, 2.1, 19.224], [-1.88, 4.72, 19.201], [-5.101, -4.312, 19.796], [-1.903, -1.703, 19.847], [-5.812, -0.176, 19.862], [-2.666, 2.368, 19.868]]}}], "notes_on_the_results": {"notes": ["in cell 2 one or more of the contact's atoms have at least four N neighbours, as in their nitride, which the mixed layer's thickness can miss; the barrier is that of this reacted interface", "the relaxation of cell 3 stopped before it had settled, so those values aren't a fully relaxed interface's", "in 1 of its 3 cells the two crystals have mixed, so the interface isn't abrupt: the barrier there is that of the mixed layer found, and not of the contact's own crystal and face, and the interface energy includes the heat of that reaction, as far as this thin cell and short search let it go", "the search could add or remove atoms at the chemical potentials given, as if from a reservoir, and the interface energy includes what that gained; had the two crystals been their only source, with pure elements left over or the alloy's proportions shifted, the same cells would give 1.08 J/m², or less if those elements reacted in turn", "in cell 3 the thin contact has sheared, changed its structure or lost its order, as most atoms in its middle have left its crystal's sites, and the interface energy includes what that gained"]}, "run_times": ["structure search with the learned potential PET-MAD, 3 runs (176 to 205 atoms): 719 to 1,011 s each on 16 vCPUs (AMD EPYC).", "r²SCAN relaxation in our DFT code, 3 runs (176 to 205 atoms): 336 to 654 s each on 16 vCPUs (AMD EPYC).", "r²SCAN single point in our DFT code (176 atoms): 451 s on 16 vCPUs (AMD EPYC).", "r²SCAN single point in our DFT code, 2 runs (177 to 205 atoms): 168 to 171 s each on 16 vCPUs (AMD EPYC)."]}